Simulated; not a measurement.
{"formula": "RbBaNpS4", "space_group": "I4mm", "property": "effective masses", "method": {"name": "r²SCAN+rVV10 without spin–orbit coupling or phonons, as the bare bands' conductivity masses, averaged over each edge's carriers at 300 K", "program": "The DFT code and BoltzTraP2 26.3.1"}, "notes": ["A carrier's mass is the harmonic mean over directions.", "The distance to the next band is the least at one k-point, among the states within 0.1 eV of the edge.", "The masses are averaged over magnetic domains.", "The moments are held in their order, which a real crystal may have lost at 300 K. Another order, even of nearly the same energy, can halve or double a heavy mass.", "In reality an actinide's 5f bands are much changed by spin–orbit coupling and by correlation, which are left out, so the figures for any edge that is made of them are only a rough guide.", "The remaining notes are on the crystal's structure and ground state.", "A partly filled 5f shell has several states in r²SCAN, and a calculation can end in one that is up to 0.1 eV per atom above the lowest, with another gap and another ranking of the magnetic orders.", "The ground state's moments on neptunium are the spins alone, without the orbital moments that spin–orbit coupling brings. The real moments on neptunium, and their order, may be quite different, or they may vanish.", "r²SCAN puts the filled 5f levels of neptunium too high and the empty ones too low, so the real gap may be much wider than r²SCAN's.", "The ground state's two gaps alone don't show whether spin–orbit coupling has inverted the bands.", "With spin–orbit coupling a gap in r²SCAN+rVV10 is usually too narrow, unless the bands are inverted, so it needn't be nearer the real one than the gap without.", "r²SCAN+rVV10 can choose the wrong magnetic order, or give one to a crystal that really has none."], "caution": "Some of these results are doubtful; see the notes after them.", "values": {"electron_mass_mₑ": 6.4, "electron_masses_by_direction_mₑ": {"in the ab plane": 4.5, "along c": 43}, "electron_density_of_states_mass_mₑ": 8.7, "effective_density_of_conduction_states_at_300_K_per_cm3": 6.4e+20, "distance_to_the_next_conduction_band_of_its_spin_eV": 0.06, "hole_mass_mₑ": 4.4, "hole_masses_by_direction_mₑ": {"in the ab plane": 3.1, "along c": 24}, "hole_density_of_states_mass_mₑ": 5.5, "effective_density_of_valence_states_at_300_K_per_cm3": 3.2e+20, "distance_to_the_next_valence_band_of_its_spin_eV": 0.37}, "structure": {"cell": {"a": 5.196, "c": 15.75}, "sites": [["Rb", "2a", 0, 0, 0], ["Ba", "2a", 0, 0, 0.2776], ["Np", "2a", 0, 0, 0.6376], ["S", "2a", 0, 0, 0.4787], ["S", "2a", 0, 0, 0.7986], ["S", "4b", 0, 0.5, 0.1471]], "relaxed_in": "r²SCAN+rVV10", "starting_structure": "a calculated one from the Alexandria database"}, "ground_state": {"method": "r²SCAN+rVV10", "program": "dft", "energy_above_hull_meV_per_atom": 84, "magnetic_order": "antiferromagnetic", "kind_of_order_is_decided_in_this_method": false}, "notes_on_the_results": {"notes": ["Spin–orbit coupling, which is left out, takes much of r²SCAN+rVV10's gap, so the real masses may be far from these, and even several times lighter.", "HSE06 puts a band edge in another valley, so the masses may differ from these.", "The gap of these bands, 0.77 eV, is well under HSE06's, 1.52, so their edges may be other states than the real ones, or have other shapes.", "The magnetic cell is twice as large as the crystal's primitive cell. That folds the bands, so the next band can be the same one, brought from another wavevector.", "The remaining notes are on the crystal's structure and ground state.", "The magnetic order is undecided, since the states that were compared may fill their orbitals differently.", "In its magnetic order, a distortion strains the crystal by up to 0.5% and shifts atoms by up to 0.02 Å, which is averaged out in the structure that is given."], "on_the_method": {"known_error": "We have no test on magnets or on bands as narrow as its electrons' and holes', whose masses depend strongly on the functional, and whose real carriers often hop as small polarons."}}, "run_times": {"this_property": ["r²SCAN+rVV10 single point with band energies, 4 runs (14 atoms, 108 k-points, spin-polarised): from 2.2 min (bands at 320 k-points) to 4.7 min (bands at 237 k-points) on 16 vCPUs, summing to 13 min.", "BoltzTraP2, band interpolation and Boltzmann transport (14 atoms, 16 bands, 237 irreducible k-points): 5 s on 4 vCPUs (AMD EPYC).", "Together these used 3.3 vCPU-hours."]}}